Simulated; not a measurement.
{"material": "amorphous Hf₀.₈Y₀.₂O₁.₃₈N₀.₃₅ on GaN", "family": "amorphous insulators on GaN and silicon carbide", "design": {"channel": "GaN", "host": "Hf", "guest": "Y", "share": 0.2, "nitrogen": 0.2}, "what": "one cell of amorphous Hf₀.₈Y₀.₂O₁.₃₈N₀.₃₅", "formula": "Hf30Y7N13O51", "method": "Quenched from the melt with the learned potential PET-MAD, which also gave the vibrations, and relaxed with its cell in r²SCAN (our DFT code). The gap with vibrations is from one snapshot, so its difference from the gap at rest is noisy. A gap is at Γ. It passes over one filled level for every 20 anions, and up to as many empty ones that are spread over fewer than ten atoms. The optical permittivity is from r²SCAN in VASP.", "check_against_measurements": {"summary": "Barriers for holes were compared with 18 photoemission values from three groups, mostly of simple oxides on GaN. A change of insulator within one group's values was 0.63 eV off, against 1.03 eV for predicting no change, but among the metal oxides alone it was hardly better than predicting no change. Barriers for electrons failed the same check (1.6 eV off, no better than no change), and oxynitrides, the interface's own dipole and the other properties are unchecked.", "properties": {"barrier for holes": {"bar": "missed, with an error in a change of 0.63 eV, where 0.5 was allowed and predicting no change gives 1.03", "least_change_taken_as_resolved": "0.65 eV"}}, "failed": {"barrier for electrons": "an error in a change of 1.63 eV, against a bar of 0.50 and 1.60 for predicting no change"}}, "known_limit": "Against 12 measured cases on GaN and SiC, ten of this method's conduction edges were within about 0.8 eV, as often high as low. MgO's was about 3 eV too low, and that of an oxide of Al and Ti 1.5 eV too high. So a change in the barrier for electrons between insulators was no better than predicting none.", "caveats": ["By our own rule, a cell is partly crystallised if its cations' strongest Bragg peak is over half a perfect crystal's. Glassy ones have 0.15 to 0.4 of it, and some lie between.", "The hybrid's gaps of these glasses can miss those of real films by about 2 eV either way. Silica's is 9.9 eV against a measured 8.9 (Afanas'ev and Stesmans, 2000), and MgO's barriers on GaN are 2.3 eV for holes and 0.1 for electrons, against a measured 1.2 and 2.8 (Supardan and colleagues, 2019)."], "quench_ps": 13.8, "partly_crystallised": false, "density_g_cm3": 8.312, "optical_permittivity_zz": 4.531, "gap_ev": {"r2scan": 3.355, "hse06": 4.177, "dielectric_dependent_pbe0": 4.686, "dielectric_dependent_pbe0_with_vibrations": 4.716}, "cations": {"Hf": {"anions_around": 6.133, "median_bond_angstrom": 2.127}, "Y": {"anions_around": 6.714, "median_bond_angstrom": 2.351}}, "largest_force_left_ev_angstrom": 0.043, "structure_from_learned_potential": {"lattice_angstrom": [[11.277, 0.0, 0.0], [0.0, 11.277, 0.0], [0.0, 0.0, 11.277]], "sites_fractional": [["O", 0.1748, 0.9344, 0.9826], ["O", 0.6059, 0.1881, 0.3218], ["O", 0.3591, 0.0838, 0.9277], ["N", 0.9139, 0.254, 0.7765], ["Hf", 0.6681, 0.4446, 0.1016], ["Hf", 0.1852, 0.8583, 0.2855], ["N", 0.1845, 0.2879, 0.7998], ["Hf", 0.1323, 0.4649, 0.7283], ["O", 0.7197, 0.6211, 0.686], ["O", 0.8255, 0.3146, 0.4815], ["Hf", 0.063, 0.1842, 0.6996], ["O", 0.1545, 0.1625, 0.0578], ["Y", 0.35, 0.5366, 0.4856], ["O", 0.9592, 0.8135, 0.5053], ["N", 0.4937, 0.5629, 0.7775], ["Hf", 0.2884, 0.0451, 0.0961], ["Hf", 0.2716, 0.9625, 0.8153], ["Hf", 0.0101, 0.0937, 0.159], ["N", 0.4284, 0.7119, 0.5856], ["Hf", 0.8078, 0.8963, 0.122], ["O", 0.7372, 0.0711, 0.7771], ["Y", 0.1196, 0.1284, 0.4187], ["Y", 0.965, 0.6116, 0.0133], ["Hf", 0.1246, 0.3212, 0.9771], ["O", 0.5815, 0.5651, 0.9957], ["O", 0.1777, 0.9375, 0.4617], ["O", 0.955, 0.8181, 0.7386], ["O", 0.3526, 0.6141, 0.0669], ["N", 0.9996, 0.9368, 0.2731], ["N", 0.9772, 0.216, 0.2959], ["Y", 0.7687, 0.2049, 0.6389], ["N", 0.6213, 0.8218, 0.832], ["N", 0.3213, 0.8741, 0.1536], ["Hf", 0.7909, 0.1962, 0.3397], ["N", 0.4581, 0.3142, 0.8273], ["O", 0.9935, 0.0693, 0.559], ["O", 0.7674, 0.3322, 0.2172], ["O", 0.6169, 0.5491, 0.2351], ["O", 0.6131, 0.7188, 0.3865], ["N", 0.7861, 0.0465, 0.2316], ["Y", 0.4855, 0.7919, 0.2521], ["Hf", 0.2519, 0.762, 0.0253], ["Hf", 0.4891, 0.2063, 0.9746], ["Hf", 0.071, 0.9109, 0.6169], ["O", 0.3425, 0.7983, 0.8716], ["O", 0.322, 0.7708, 0.369], ["O", 0.809, 0.7906, 0.2744], ["Hf", 0.5952, 0.0594, 0.1939], ["O", 0.2929, 0.4756, 0.3175], ["Hf", 0.7543, 0.6249, 0.3087], ["Hf", 0.6651, 0.9272, 0.7052], ["O", 0.7371, 0.8169, 0.5804], ["O", 0.2147, 0.5861, 0.6241], ["O", 0.5349, 0.9566, 0.5876], ["O", 0.4352, 0.134, 0.1387], ["O", 0.2778, 0.392, 0.0386], ["O", 0.5483, 0.5056, 0.5225], ["O", 0.1546, 0.6961, 0.1782], ["Hf", 0.8709, 0.7025, 0.6269], ["Hf", 0.423, 0.4785, 0.9359], ["O", 0.0256, 0.4599, 0.8803], ["O", 0.067, 0.3576, 0.5914], ["O", 0.8151, 0.5884, 0.8931], ["Hf", 0.0077, 0.8892, 0.9072], ["O", 0.7134, 0.3821, 0.7061], ["O", 0.6253, 0.8886, 0.1339], ["Y", 0.3606, 0.8855, 0.5305], ["O", 0.9608, 0.2633, 0.0573], ["Hf", 0.333, 0.2316, 0.7021], ["Y", 0.8172, 0.1671, 0.9386], ["O", 0.5629, 0.2233, 0.5925], ["O", 0.5072, 0.9717, 0.3386], ["O", 0.2672, 0.5344, 0.841], ["O", 0.6386, 0.1292, 0.0218], ["O", 0.0739, 0.46, 0.1083], ["Hf", 0.8635, 0.9234, 0.3886], ["O", 0.8233, 0.5925, 0.472], ["N", 0.7517, 0.0662, 0.479], ["Hf", 0.8466, 0.4269, 0.8153], ["O", 0.0993, 0.7295, 0.9326], ["Hf", 0.3371, 0.6723, 0.737], ["O", 0.2099, 0.1806, 0.5763], ["O", 0.8857, 0.7862, 0.0065], ["O", 0.5151, 0.3595, 0.0626], ["O", 0.1923, 0.0522, 0.2504], ["O", 0.8411, 0.5433, 0.1618], ["Hf", 0.5754, 0.0893, 0.4727], ["Hf", 0.5978, 0.6728, 0.5566], ["Hf", 0.2337, 0.523, 0.1683], ["Hf", 0.9426, 0.3767, 0.2058], ["O", 0.003, 0.4695, 0.3468], ["Hf", 0.5381, 0.4051, 0.6754], ["O", 0.3582, 0.0521, 0.6945], ["O", 0.3639, 0.3795, 0.6069], ["N", 0.0949, 0.0133, 0.7746], ["O", 0.761, 0.3639, 0.9581], ["O", 0.2308, 0.8372, 0.6763], ["Hf", 0.9382, 0.4437, 0.5026], ["O", 0.9559, 0.5402, 0.6683], ["Hf", 0.6465, 0.6515, 0.8509], ["N", 0.9194, 0.0124, 0.0156]]}, "structure_after_r2scan": {"lattice_angstrom": [[11.087, 0.405, -0.009], [0.405, 10.94, -0.247], [-0.009, -0.247, 11.51]], "sites_fractional": [["O", 0.1778, 0.9386, 0.9861], ["O", 0.5967, 0.2077, 0.3301], ["O", 0.3479, 0.0896, 0.945], ["N", 0.9307, 0.242, 0.7841], ["Hf", 0.6686, 0.4824, 0.0925], ["Hf", 0.1938, 0.8556, 0.2813], ["N", 0.2008, 0.271, 0.7948], ["Hf", 0.1561, 0.4504, 0.7124], ["O", 0.7072, 0.523, 0.6865], ["O", 0.8081, 0.3144, 0.5058], ["Hf", 0.0793, 0.1717, 0.7048], ["O", 0.1441, 0.1726, 0.0707], ["Y", 0.348, 0.5173, 0.4797], ["O", 0.9385, 0.8041, 0.5298], ["N", 0.4933, 0.567, 0.7677], ["Hf", 0.2877, 0.0525, 0.1098], ["Hf", 0.2847, 0.9605, 0.8293], ["Hf", 0.9984, 0.1134, 0.1648], ["N", 0.4262, 0.6939, 0.5703], ["Hf", 0.83, 0.9093, 0.1378], ["O", 0.7363, 0.0454, 0.7756], ["Y", 0.1203, 0.1355, 0.4333], ["Y", 0.9513, 0.6092, 0.9899], ["Hf", 0.1198, 0.3165, 0.9646], ["O", 0.5858, 0.5934, 0.9781], ["O", 0.1568, 0.9142, 0.4575], ["O", 0.9764, 0.8034, 0.7449], ["O", 0.3546, 0.6018, 0.0589], ["N", 0.99, 0.9443, 0.2605], ["N", 0.9735, 0.2514, 0.3122], ["Y", 0.8004, 0.1579, 0.6395], ["N", 0.5659, 0.836, 0.8574], ["N", 0.3298, 0.8737, 0.1512], ["Hf", 0.778, 0.2243, 0.3379], ["N", 0.4623, 0.3182, 0.825], ["O", 0.99, 0.0589, 0.5659], ["O", 0.7551, 0.38, 0.2352], ["O", 0.6237, 0.6147, 0.2126], ["O", 0.622, 0.7155, 0.4047], ["N", 0.788, 0.0983, 0.2012], ["Y", 0.5096, 0.7955, 0.2451], ["Hf", 0.2549, 0.7602, 0.0273], ["Hf", 0.4576, 0.2319, 0.9849], ["Hf", 0.0761, 0.8926, 0.6255], ["O", 0.3287, 0.7841, 0.87], ["O", 0.3422, 0.777, 0.3563], ["O", 0.815, 0.8003, 0.2959], ["Hf", 0.5976, 0.0839, 0.1851], ["O", 0.2859, 0.4669, 0.3085], ["Hf", 0.7733, 0.6308, 0.3184], ["Hf", 0.5995, 0.9423, 0.7353], ["O", 0.6974, 0.7654, 0.6659], ["O", 0.2018, 0.593, 0.6134], ["O", 0.546, 0.9434, 0.5598], ["O", 0.4235, 0.1561, 0.1489], ["O", 0.2863, 0.3706, 0.0207], ["O", 0.5422, 0.4693, 0.5188], ["O", 0.1669, 0.6957, 0.183], ["Hf", 0.8682, 0.6854, 0.6566], ["Hf", 0.4289, 0.4927, 0.9176], ["O", 0.0302, 0.4548, 0.8638], ["O", 0.074, 0.3129, 0.5628], ["O", 0.8336, 0.6277, 0.8295], ["Hf", 0.012, 0.8922, 0.9113], ["O", 0.7104, 0.3064, 0.7476], ["O", 0.6456, 0.9065, 0.1433], ["Y", 0.366, 0.8808, 0.5188], ["O", 0.9413, 0.2754, 0.0606], ["Hf", 0.3626, 0.2161, 0.6925], ["Y", 0.8032, 0.1766, 0.9381], ["O", 0.5324, 0.2142, 0.5955], ["O", 0.5093, 0.9882, 0.3262], ["O", 0.2653, 0.5354, 0.8267], ["O", 0.619, 0.1484, 0.0144], ["O", 0.0773, 0.4622, 0.101], ["Hf", 0.8893, 0.9239, 0.4061], ["O", 0.8046, 0.5913, 0.4965], ["N", 0.7598, 0.0622, 0.4573], ["Hf", 0.843, 0.4255, 0.7906], ["O", 0.0965, 0.725, 0.9521], ["Hf", 0.3311, 0.6711, 0.7193], ["O", 0.2493, 0.1212, 0.5801], ["O", 0.8772, 0.7968, 0.0042], ["O", 0.5219, 0.3898, 0.0567], ["O", 0.1866, 0.0573, 0.2619], ["O", 0.8421, 0.5652, 0.1453], ["Hf", 0.5767, 0.0845, 0.4612], ["Hf", 0.6039, 0.6378, 0.5536], ["Hf", 0.241, 0.5127, 0.1573], ["Hf", 0.9366, 0.3992, 0.2001], ["O", 0.9519, 0.5156, 0.3437], ["Hf", 0.5647, 0.3941, 0.6808], ["O", 0.4198, 0.033, 0.737], ["O", 0.3232, 0.3799, 0.6163], ["N", 0.1025, 0.0027, 0.7786], ["O", 0.7808, 0.4192, 0.9517], ["O", 0.2516, 0.8459, 0.6707], ["Hf", 0.9363, 0.4247, 0.491], ["O", 0.9663, 0.5125, 0.6523], ["Hf", 0.6372, 0.6698, 0.8346], ["N", 0.923, 0.0232, 0.0174]]}, "run_times": ["r²SCAN and HSE06 on the channel's crystal in our DFT code (4 atoms): 11 s on 16 vCPUs (Intel Xeon).", "melt, quench and vibrations of the glass with PET-MAD, 6 runs (101 atoms): 1,137 to 1,659 s each on 4 vCPUs (AMD EPYC, Intel Xeon).", "r²SCAN relaxation of the glass in our DFT code, 6 runs (101 atoms): 248 to 1,466 s each on 16 vCPUs (Intel Xeon).", "levels of the glass in our DFT code, once with HSE06 and twice with dielectric-dependent PBE0, 6 runs (101 atoms): 626 to 1,851 s each on 16 vCPUs (Intel Xeon).", "melt and quench of the insulator on the channel with PET-MAD, 10 runs (285 atoms): 1,179 to 1,441 s each on 16 vCPUs (AMD EPYC, Intel Xeon).", "r²SCAN relaxation of the stack in our DFT code, 10 runs (375 atoms): 516 to 1,378 s each on 16 vCPUs (Intel Xeon)."]}